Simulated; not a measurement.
{"subject": "ZnO with Sb on 6.25% of the Zn sites (2.6×10²¹ cm⁻³)", "series": ["Dopants on 6.25% of the Zn sites of ZnO (2.6×10²¹ cm⁻³)", "Sb on Zn in ZnO"], "host": {"name": "ZnO", "space_group": "P6_3mc", "conventional_vectors_ang": {"a": [3.235, 0.0, 0.0], "b": [-1.618, 2.802, 0.0], "c": [0.0, 0.0, 5.212]}, "about": "Its lattice was relaxed beforehand in our DFT code, with r²SCAN.", "conduction_edge_at": "Γ", "valence_edge_at": "Γ"}, "cell": {"about": "One neutral dopant in a periodic cell with the undoped lattice, so the dopants form an ordered array, all of them substitutional, with no pairs, clusters or compensating defects. It doesn't show whether so much can be dissolved, or how much of it would be active in a real sample. In particular, one neutral dopant can't form a negative DX centre by taking another's electron.", "formula": "Zn15O16Sb", "nearest_dopants_apart_ang": 6.5, "vectors_ang": [[6.471, 0.0, 0.0], [3.235, 5.604, 0.0], [0.0, 0.0, 10.423]]}, "structure": {"method": "r²SCAN in VASP 6.6.1 (our patched build), on a k-mesh of 4×4×4, shifted off Γ, with our own optimiser. PBEsol first relaxed 6 starts with no symmetry in a cell of 72 atoms: the dopant on its site, with its neighbours moved out or in, with a bond broken in either of two ways, and shaken. r²SCAN then relaxed the lowest few there, each with the symmetry that it nearly had, and the best once more with no symmetry and a bond stretched. That search was repeated in a cell of 32 atoms, where free electrons cost more, and its best form, if new, was tried too. The lowest, and up to five others that might be lower at this concentration, were then relaxed in this cell. A form with less symmetry is taken only if it's lower by about 0.03 eV. In r²SCAN, a dopant whose valence differs from the replaced atom's began with a moment, and unless one is given lost it, or was lower without it. A hybrid's own relaxation, which wasn't run, might trap a carrier that this leaves free.", "known_error": "The search can miss a lower form for a dopant with two or more spare electrons. ", "site": "Zn site, beside 4 O", "point_group": "m", "keeps_the_site's_symmetry": false, "dopant's_move_ang": 0.42, "atoms'_largest_offset_from_that_point_group_ang": 0.004, "bonds_ang": ["O 1.984", "O 1.985", "O 2.031", "O 2.704"], "the_replaced_atom's_bonds_ang": ["O 1.971", "O 1.971", "O 1.971", "O 1.978"], "atoms_near_the_dopant_ang": ["Sb 0.000 0.000 0.000", "O -1.445 -1.207 -0.629", "O 1.446 -1.205 -0.630", "O -0.001 -0.534 1.960", "O 0.001 2.494 -1.045", "Zn 1.657 2.461 -0.076", "Zn -1.656 2.464 -0.075", "Zn -0.001 1.448 2.642", "Zn -0.004 1.604 -2.775", "O -0.005 -0.315 -3.203"], "other_forms": [{"energy_over_it_eV": 0.21, "site": "Zn site, beside 4 O", "point_group": "3m", "keeps_the_site's_symmetry": true, "dopant's_move_ang": 0.18, "bonds_ang": ["O 2.103", "O 2.103", "O 2.103", "O 2.337"]}], "notes": ["Another site or form lies close, and the other methods might prefer it."]}, "lattice_strain": {"method": "r²SCAN in VASP 6.6.1 (our patched build): the doped cell's stress, less the undoped cell's and corrected for the plane waves' cutoff and the forces left on its atoms, over the host's stiffness. This is the strain that would free the cell, to first order, averaged over the dopant's orientations. It includes the free carriers' own effect. The bands below are at the undoped lattice, and the gap's further change is the undoped host's under this strain, in r²SCAN.", "known_error": "Against measured lattices, for 17 dopants in Si, Ge, diamond, GaAs, GaSb and two oxides, the median error in the strain over the dopants' density was 0.25 Å³, or 9%, with every sign right, which passed our check. In those oxides, Nb's in SrTiO₃ was 1% too large, and Sn's in In₂O₃ 37% too small. It has no layered host.", "mean_linear_strain_percent": 0.855, "by_axis_percent": {"across c": 0.961, "along c": 0.641}, "linear_strain_over_the_dopants'_density_ang3": 3.23, "gap's_further_change_eV": -0.034}, "bands": {"method": "Each method is a self-consistent run in VASP 6.6.1 (our patched build) on the structure above, with a Gaussian smearing of 0.08 eV and no spin–orbit coupling. Our own script unfolds its orbitals by projecting them on the host's Bloch states. A doped cell's band edge is where most of the weight of the host's edge state has gone, so the dopant's own states may lie in the gap beyond it. Where the dopant splits degenerate states, an edge or valley is the mean of those that fold onto one k-point of the cell. Changes are from the same cell with no dopant, and an edge's own shift is against the mean potential at the cores of the host's atoms beyond the dopant's neighbours. A share on an atom is that of the weight within all the atoms' spheres. Carriers count as free where over half of their orbital (or 35%, if that gives a whole number of them) lies on the host's few states nearest the edge, or nearly all on its nearest dozen, and the edge itself holds some. Two filled orbitals that share one such state evenly count as one. The plane waves reach 430 eV, with the PAW files O_GW, Sb_GW and Zn_GW. The undoped host's Fermi surface for that many carriers comes from fine k-meshes of its primitive cell, in the same method, at 0 K, and gives the rigid bands' values. The unfolded band's shift and slope at one pair of k-points then give the values with the dopant, and those with the same carriers in a uniform background in its place. Those points lie away from the array's Bragg planes, on HSE06's surface for the nearest of 0.5, 1, 2 or 3 carriers in the cell. An ordered array also slows an orbital just by mixing in the host's states that it folds nearby, as a random alloy wouldn't. So the slope is divided by that which the same mixture of up to 14 of the nearest would have in the rigid bands. The Fermi level and the edges keep the array's repulsion between those states, except among nearly level ones, whose mean is taken. The optical mass is ne²/ε₀ωp², with ωp unscreened, so a measured plasma edge lies lower by about √ε∞. It has no enhancement by phonons. None of these functionals has the carriers' dynamical screening, which narrows a real doped crystal's gap, and only the hybrid has part of their exchange. The absorption edge is the lowest vertical transition that the carriers don't block, whether or not it's allowed, with no excitons or band tails. The band that holds no carriers is taken to shift as its edge does. The array folds host states near the conduction edge onto each other, and the dopant's self-consistent potential mixes them. The scattering potential is the root-mean-square matrix element between those that first become nearly level, about 1.05 eV from the edge and 0.60 Å⁻¹ apart, times the cell's volume. Where a second band is nearly level at the same wavevector, the mean includes the element with it too, which may be zero by symmetry. In the Born approximation the rate of scattering between them goes as its square. It isn't a mobility, and says nothing of scattering between other states. It's left out where the dopant mixes them strongly with further levels. Levels are from the doped cell's valence edge, and their ranges are over the k-points that were run. The dopant's own are the states with over a quarter of their weight on it, within the energies that were looked at. For these levels, an edge that isn't well defined is taken as the undoped cell's, aligned by the potential at the cores, or, in a cell with no free carriers or partly filled band, as its lowest empty level, if that is higher.", "known_error": "The masses missed our check against measured plasma energies: for 10 pairs of host and dopant, HSE06's median error was 32%, and the meta-GGAs' 19 to 34%. In HSE06, Mo in In₂O₃ got no mass, and counts as a miss. P in Ge was within 1%, Sn in In₂O₃ about 10% too light, C in GaAs 45% too heavy, and Nb in SrTiO₃ 65% too light. Two labs' masses for Al in ZnO themselves differ by a factor of 1.8. The rise of the absorption edge, or of the Fermi level over the valence edge, missed our check: for 10 donors in oxides and GaN, HSE06's was always above the measured one, by a median of 0.24 eV, or 82%, and the meta-GGAs' by 0.23 to 0.29 eV. It had the right order in 39 of the 41 pairs of one lab's samples that differ by over 0.05 eV. The gap's narrowing by carriers missed our check: for Si in β-Ga₂O₃ and Zn in GaAs, HSE06 gave only about 12% of that inferred from measurements, and the meta-GGAs about 5%. Which of a dopant's carriers are bound, and its own levels, weren't checked against measurements, and one dopant in a cell can't be a mixture of charge states. Mo on 6.25% of In₂O₃'s In sites has no free electrons here in HSE06, though measured Mo-doped films have 2 to 5×10²⁰ cm⁻³. In our tests on F in ZnO and Al in Si, a cutoff of 620 eV with finer grids moved the meta-GGAs' change of gap, Fermi level and mass by at most 1%. For Al in 54 atoms of Si, a finer k-mesh moved HSE06's by 3%, 1% and under 1%. The array's shape matters. For 147 dopants in two shapes of cell, scaled to one concentration, r²SCAN's change of gap differed by a median of 0.012 eV (28% of it), and for one in ten by over 0.04 eV, or more than its own size. Between two shapes of cell, for 120 donors and acceptors in r²SCAN, the dopant's effect on the Fermi level differed by a median of 0.006 eV (2% of its depth), and for one in ten by over 0.04 eV (9%). Its effect on the mass differed by under 4% of the mass for nine in ten.", "HSE06, a screened hybrid": {"k_mesh": "3×3×3, through Γ", "spin": "It was run without spin.", "outcome": "The dopant mixes so strongly with the host's conduction band that its electrons are neither clearly free nor clearly bound, so they are given no number, Fermi level or mass.", "undoped_gap_eV": 2.514, "conduction_edge": {"note": "It isn't well defined, since the dopant spreads its weight over levels that lie well apart.", "split_between": [{"shift_eV": -2.426, "weight_percent": 12}, {"shift_eV": 0.465, "weight_percent": 69}]}, "valence_edge": {"shift_eV": -0.027, "weight_kept_percent": 69, "on_the_dopant_percent": 1.0}, "conduction_band_at_the_level_that_one_electron_for_each_dopant_would_reach": {"slope_over_the_undoped_band's": 0.81, "with_only_the_seven_nearest_put_down_to_the_array": 0.78, "with_the_array's_own_slowing": 0.66, "weight_kept_percent": 68, "on_the_dopant_percent": 12.0, "mostly_in_its_shell": "p", "on_the_replaced_atom_when_undoped_percent": 2.7}, "impurity_bands_in_the_gap": [{"mean_eV": 0.6, "range_eV": [0.12, 0.77], "filled_percent": 100, "on_the_dopant_percent": 26, "on_its_neighbours_percent": 56, "can_hold_electrons": 2}], "dopant's_own_levels": [{"shell": "p", "range_at_its_few_k_points_eV": [5.07, 5.69], "on_the_dopant_percent": 37}], "energies_looked_at_eV": [-1.2, 6.0], "notes": ["Its k-mesh is too coarse to give a wide band's mean level or filling, and may part one such band into several entries."]}, "r²SCAN, a meta-GGA": {"k_mesh": "6×6×6, shifted off Γ", "spin": "It was run without spin.", "outcome": "Each dopant gives 1 free electron to the host's conduction band, or 2.6×10²¹ cm⁻³.", "undoped_gap_eV": 1.232, "gap_change_eV": 0.691, "conduction_edge": {"shift_eV": 0.685, "weight_kept_percent": 65, "on_the_dopant_percent": 13.0, "split_between": [{"shift_eV": -1.668, "weight_percent": 16}, {"shift_eV": 0.685, "weight_percent": 65}]}, "valence_edge": {"shift_eV": -0.006, "weight_kept_percent": 71, "on_the_dopant_percent": 0.5, "split_between": [{"shift_eV": -0.069, "weight_percent": 15}, {"shift_eV": 0.011, "weight_percent": 55}]}, "free_electrons": {"undoped_in_a_uniform_background": {"gap_change_eV": -0.057, "absorption_edge's_rise_eV": 1.954, "optical_mass_in_electron_masses": 0.583, "unscreened_plasma_energy_eV": 2.5}, "undoped_with_rigid_bands": {"absorption_edge's_rise_eV": 1.994, "optical_mass_in_electron_masses": 0.584, "optical_mass_by_axis": {"across c": 0.592, "along c": 0.57}, "unscreened_plasma_energy_eV": 2.5, "states_at_the_fermi_level_per_eV_cm3": 3.3e+21}, "rigid_bands'_change_with_spin_orbit_coupling": {"fermi_level's_depth_eV": 0.0, "optical_mass_percent": 0}}, "band_at_the_fermi_surface": {"slope_over_the_undoped_band's": 0.79, "with_only_the_seven_nearest_put_down_to_the_array": 0.76, "with_the_array's_own_slowing": 0.64, "weight_kept_percent": 67, "on_the_dopant_percent": 11.0, "mostly_in_its_shell": "p", "on_the_replaced_atom_when_undoped_percent": 2.6}, "scattering_potential_for_electrons_eV_ang3": 180.0, "impurity_bands_in_the_gap": [{"mean_eV": 0.21, "range_eV": [0.02, 0.4], "filled_percent": 100, "on_the_dopant_percent": 20, "on_its_neighbours_percent": 54, "can_hold_electrons": 2}], "dopant's_own_levels": [{"shell": "p", "lies": "in the conduction band", "mean_eV": 3.99, "range_eV": [3.03, 5.42], "filled_percent": 0, "on_the_dopant_percent": 35}], "energies_looked_at_eV": [-1.1, 5.4], "notes": ["The dopant's effect on the Fermi level's depth is uncertain. Against the uniform background it's -0.64 eV by the sampled k-points, but -0.70 eV by the two cells' own k-meshes, of a depth of 1.15 eV.", "The mass with the dopant is rough, and may change much with the cell, since the band keeps only 67% of its weight at the sampled k-points."]}, "TASK, a meta-GGA made for band gaps": {"k_mesh": "6×6×6, shifted off Γ", "spin": "It was run without spin.", "outcome": "The dopant mixes so strongly with the host's conduction band that its electrons are neither clearly free nor clearly bound, so they are given no number, Fermi level or mass.", "undoped_gap_eV": 2.068, "conduction_edge": {"note": "It isn't well defined, since the dopant spreads its weight over levels that lie well apart.", "split_between": [{"shift_eV": -2.395, "weight_percent": 10}, {"shift_eV": 0.537, "weight_percent": 71}]}, "valence_edge": {"shift_eV": -0.011, "weight_kept_percent": 72, "on_the_dopant_percent": 1.3, "split_between": [{"shift_eV": -0.034, "weight_percent": 35}, {"shift_eV": 0.01, "weight_percent": 37}]}, "conduction_band_at_the_level_that_one_electron_for_each_dopant_would_reach": {"slope_over_the_undoped_band's": 0.72, "with_only_the_seven_nearest_put_down_to_the_array": 0.69, "with_the_array's_own_slowing": 0.55, "weight_kept_percent": 57, "on_the_dopant_percent": 16.0, "mostly_in_its_shell": "p", "on_the_replaced_atom_when_undoped_percent": 2.7}, "impurity_bands_in_the_gap": [{"mean_eV": 0.29, "range_eV": [0.04, 0.47], "filled_percent": 100, "on_the_dopant_percent": 20, "on_its_neighbours_percent": 56, "can_hold_electrons": 2}], "dopant's_own_levels": [{"shell": "p", "lies": "in the conduction band", "mean_eV": 4.59, "range_eV": [3.66, 6.26], "filled_percent": 0, "on_the_dopant_percent": 36}], "energies_looked_at_eV": [-1.2, 5.6]}, "LAK, a meta-GGA made for gaps and bonding": {"k_mesh": "6×6×6, shifted off Γ", "spin": "It was run without spin.", "outcome": "Each dopant gives 1 free electron to the host's conduction band, or 2.6×10²¹ cm⁻³.", "undoped_gap_eV": 1.464, "gap_change_eV": 0.679, "conduction_edge": {"shift_eV": 0.675, "weight_kept_percent": 67, "on_the_dopant_percent": 12.0, "split_between": [{"shift_eV": -1.849, "weight_percent": 14}, {"shift_eV": 0.675, "weight_percent": 67}]}, "valence_edge": {"shift_eV": -0.004, "weight_kept_percent": 71, "on_the_dopant_percent": 0.8, "split_between": [{"shift_eV": -0.054, "weight_percent": 19}, {"shift_eV": 0.015, "weight_percent": 51}]}, "free_electrons": {"undoped_in_a_uniform_background": {"gap_change_eV": -0.026, "absorption_edge's_rise_eV": 1.945, "optical_mass_in_electron_masses": 0.578, "unscreened_plasma_energy_eV": 2.51}, "undoped_with_rigid_bands": {"absorption_edge's_rise_eV": 1.962, "optical_mass_in_electron_masses": 0.579, "optical_mass_by_axis": {"across c": 0.585, "along c": 0.567}, "unscreened_plasma_energy_eV": 2.51, "states_at_the_fermi_level_per_eV_cm3": 3.3e+21}}, "band_at_the_fermi_surface": {"slope_over_the_undoped_band's": 0.78, "with_only_the_seven_nearest_put_down_to_the_array": 0.75, "with_the_array's_own_slowing": 0.63, "weight_kept_percent": 66, "on_the_dopant_percent": 12.0, "mostly_in_its_shell": "p", "on_the_replaced_atom_when_undoped_percent": 2.7}, "scattering_potential_for_electrons_eV_ang3": 190.0, "impurity_bands_in_the_gap": [{"mean_eV": 0.25, "range_eV": [0.02, 0.43], "filled_percent": 100, "on_the_dopant_percent": 21, "on_its_neighbours_percent": 54, "can_hold_electrons": 2}], "dopant's_own_levels": [{"shell": "p", "lies": "in the conduction band", "mean_eV": 4.19, "range_eV": [3.24, 5.69], "filled_percent": 0, "on_the_dopant_percent": 35}], "energies_looked_at_eV": [-1.1, 5.6], "notes": ["The dopant's effect on the Fermi level's depth is uncertain. Against the uniform background it's -0.61 eV by the sampled k-points, but -0.67 eV by the two cells' own k-meshes, of a depth of 1.14 eV.", "The mass with the dopant is rough, and may change much with the cell, since the band keeps only 66% of its weight at the sampled k-points."]}}, "run_times": ["PBEsol relaxation of a doped cell in VASP, 12 runs (32 to 72 atoms): 142 to 1,493 s each on 8 vCPUs (AMD EPYC).", "r²SCAN relaxation of a doped cell in VASP, 16 runs (32 to 72 atoms): 1,095 to 7,697 s each on 32 vCPUs (AMD EPYC).", "r²SCAN relaxation of a doped cell in VASP, 6 runs (32 atoms): 909 to 1,729 s each on 16 vCPUs (AMD EPYC, Intel Xeon).", "r²SCAN bands of the doped cell in VASP (32 atoms): 1,098 s on 32 vCPUs (AMD EPYC).", "r²SCAN stress of the doped cell in VASP (32 atoms): 983 s on 32 vCPUs (Intel Xeon).", "r²SCAN stress of the undoped cell in VASP (32 atoms): 1,227 s on 16 vCPUs (AMD EPYC).", "r²SCAN bands of the undoped cell in VASP (32 atoms): 494 s on 16 vCPUs (AMD EPYC).", "r²SCAN bands of the undoped cell with carriers in a uniform background in VASP (32 atoms): 445 s on 16 vCPUs (AMD EPYC).", "TASK bands of the doped cell in VASP (32 atoms): 2,393 s on 32 vCPUs (AMD EPYC).", "TASK bands of the undoped cell in VASP (32 atoms): 482 s on 16 vCPUs (AMD EPYC).", "TASK bands of the undoped cell with carriers in a uniform background in VASP (32 atoms): 405 s on 16 vCPUs (Intel Xeon).", "LAK bands of the doped cell in VASP (32 atoms): 1,050 s on 32 vCPUs (AMD EPYC).", "LAK bands of the undoped cell in VASP (32 atoms): 256 s on 16 vCPUs (AMD EPYC).", "LAK bands of the undoped cell with carriers in a uniform background in VASP (32 atoms): 278 s on 16 vCPUs (AMD EPYC).", "HSE06 bands of the doped cell in VASP (32 atoms): 7,003 s on 32 vCPUs (AMD EPYC).", "HSE06 bands of the undoped cell in VASP (32 atoms): 2,194 s on 32 vCPUs (Intel Xeon).", "HSE06 bands of the undoped cell with carriers in a uniform background in VASP (32 atoms): 1,983 s on 32 vCPUs (AMD EPYC)."]}